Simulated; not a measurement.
{"formula": "RbK4H5", "space_group": "C2/m", "property": "Bader charges", "method": {"name": "r²SCAN, with Bader's analysis of the density", "program": "our DFT code", "known_error": "In our tests on over 100 crystals, our DFT code's and VASP's mean charges of an element differed by 0.01 e in the median, and by about 0.3 e at most, in perchlorates, where our DFT code's match a calculation with all the electrons."}, "notes": ["A Bader charge is not an oxidation state: in a salt it's usually smaller, and in an alloy it also counts how the atoms share the space.", "Our own script averages the atoms' charges, and gives any maximum of the density on a bond between two like atoms of a non-metal or metalloid to those atoms.", "The remaining notes are on the crystal's structure and ground state.", "The gap in r²SCAN is typically 20 to 30% too narrow, by our tests."], "structure": {"cell": {"a": 13.44, "b": 4.047, "c": 9.935, "beta": 119.48}, "sites": [["Rb", "2a", 0, 0, 0], ["K", "4i", 0.1994, 0, 0.7974], ["K", "4i", 0.3998, 0, 0.5968], ["H", "2c", 0, 0, 0.5], ["H", "4i", 0.203, 0, 0.3066], ["H", "4i", 0.3954, 0, 0.106]], "relaxed_in": "r²SCAN", "starting_structure": "a calculated one from the Alexandria database"}, "values": {"mean_charges_e": {"Rb": 0.77, "K": 0.79, "H": -0.78}, "mean_basin_volumes_Å3": {"Rb": 31.1, "K": 24.4, "H": 21.3}}, "ground_state": {"method": "r²SCAN", "program": "our DFT code", "energy_above_hull_meV_per_atom": 3, "magnetic_order": "none"}, "run_times": {"this_property": ["Our DFT code, r²SCAN single point with Bader charges (10 atoms, 180 k-points): 22 s on 4 vCPUs (Intel Xeon)."]}}